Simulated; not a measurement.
{"formula": "Li2ThSb2", "space_group": "P-3m1", "property": "Mössbauer parameters", "of": {"nucleus": "121Sb"}, "method": {"name": "r²SCAN+rVV10", "program": "dft", "known_error": "In our tests its isomer shifts missed 16 measured ones by 0.5 mm/s on average, and its quadrupole couplings missed 83 measured ones of various elements, three of them Sb's, by 10% in the median."}, "notes": ["The parameters are for atoms at rest. Velocities are for the γ ray of 37.13 keV. The coupling is eQVzz, for the ground level's tabulated quadrupole moment Q of −543 mb (Stone, IAEA, INDC(NDS)-0833, 2021).", "The isomer shift is against InSb, from the density at the nucleus by a straight line that is fitted to the measured shifts of 16 sites. In our tests that line put InSb itself at +0.47 mm/s, and not at zero. How well it ranks similar crystals hasn't been tested.", "Spin–orbit coupling is left out, which can move the gradients at and beside Th and Sb. In our tests it moved some heavy elements' by next to nothing, and Bi's in Bi₂Se₃ by over half.", "The remaining notes are on the crystal's structure and ground state.", "Without spin–orbit coupling, a narrow gap in r²SCAN+rVV10 of a compound of Sb, Te, Hg or Tl can be too wide as well as too narrow.", "With spin–orbit coupling a gap in r²SCAN+rVV10 is usually too narrow, so it needn't be nearer the real one than the gap without."], "structure": {"cell": {"a": 4.556, "c": 7.446}, "sites": [["Li", "2d", "1/3", "2/3", 0.376], ["Th", "1a", 0, 0, 0], ["Sb", "2d", "1/3", "2/3", 0.7588]], "relaxed_in": "r²SCAN+rVV10", "starting_structure": "a calculated one from the Alexandria database"}, "values": {"sites": {"Sb": {"isomer_shift_mm_per_s": 1.37, "quadrupole_coupling_mm_per_s": -0.51, "Vzz_1e21_V_per_m2": 1.17, "asymmetry": 0, "Vzz_axis": "along c (towards a neighbouring Li)"}}}, "ground_state": {"method": "r²SCAN+rVV10", "program": "dft", "energy_above_hull_meV_per_atom": 10, "magnetic_order": "none"}, "notes_on_the_results": {"notes": ["By Löwdin's projections, Sb's valence shell holds 1.58 s and 4.21 p electrons, of which the p orbital along the axis of Vzz holds 1.40 electrons, and the two across it 1.40 each on average. These counts move charge from anions to cations, so they compare only between sites with like neighbours, and to about 0.03 electron. In our tests an imbalance of under 0.2 electron followed the gradient poorly. In a few test crystals an s electron was worth about −19 mm/s of shift, and a p electron +1."]}, "run_times": {"this_property": ["r²SCAN+rVV10 single point with electric field gradients (5 atoms, 320 k-points): 14 s on 4 vCPUs (Intel Xeon).", "r²SCAN+rVV10 single point (5 atoms, 320 k-points): 16 s on 4 vCPUs (Intel Xeon).", "Together these used 2.0 vCPU-minutes."]}}